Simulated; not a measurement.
{"formula": "La3RuAg2", "space_group": "P2/m", "property": "relaxed structure and formation energy", "method": {"name": "r²SCAN", "program": "dft", "known_error": "On alloys and other crystals with few anions or none in our tests, it missed measured formation enthalpies by 0.05 eV per atom and volumes by 1.5% on average. Its competing phases and elements may have used any of our builds. Put on one zero, their energies agreed within 0.13 meV per atom in nine of ten, but about one magnetic run in fifty ended in another state."}, "notes": ["The hull is built from a list of measured and predicted phases of these elements, in the same method. Most of those were relaxed by a learned potential and then loosely by DFT, which in a few left the potential's cell as it was.", "In our tests the cohesive energies of 22 transition metals missed by 0.4 eV per atom on average, and a compound carries its elements' errors in proportion.", "The states at the Fermi level are averaged over about 0.1 eV.", "A label such as La1 counts that element's sites, in the structure's order.", "The formation energy is relative to double hcp La, hcp Ru and fcc Ag.", "Our list of phases has no other structure of this formula, so none was compared."], "values": {"formation_energy_eV_per_atom": -0.253, "energy_above_hull_meV_per_atom": 57, "cohesive_energy_eV_per_atom": 4.22, "band_gap_eV": 0.0, "states_at_fermi_level_per_eV_per_atom": 0.81, "unenhanced_sommerfeld_coefficient_mJ_per_K2_per_mol_of_atoms": 1.92, "density_g_per_cm3": 7.86, "volume_Å3_per_atom": 25.84, "magnetic_order": "none", "dimensions_of_bonding": 3, "is_polar": false, "nearest_neighbours_Å": {"La–Ru": 2.97, "La–Ag": 3.18}, "neighbours": {"La1": "2 Ru at 3.04 Å, 6 Ag (2 at 3.18, 2 at 3.21 and 2 at 3.36 Å) and 5 La (1 at 3.51, 2 at 3.75 and 2 at 3.83 Å)", "La2": "3 Ru (1 at 2.97, 1 at 3.03 and 1 at 3.39 Å), 5 Ag at 3.22 to 3.42 Å and 5 La at 3.47 to 3.83 Å", "Ru": "8 La at 2.97 to 3.39 Å, 1 Ru at 3.46 Å and 1 Ag at 3.49 Å", "Ag1": "8 La (4 at 3.18 and 4 at 3.22 Å) and 2 Ru at 3.49 Å", "Ag2": "8 La (4 at 3.36 and 4 at 3.42 Å) and 4 Ag (2 at 3.57 and 2 at 3.67 Å)", "Ag3": "8 La at 3.21 to 3.39 Å and 4 Ag at 3.57 to 3.83 Å"}, "lowest_mixture_of_other_formulas": [{"formula": "LaAg2", "space_group": "Imma", "share_of_atoms": 0.5, "formation_energy_eV_per_atom": -0.3, "structure_is_from": "the Materials Project"}, {"formula": "La2Ru", "space_group": "Pnma", "share_of_atoms": 0.5, "formation_energy_eV_per_atom": -0.319, "structure_is_from": "OQMD"}], "energy_above_that_mixture_meV_per_atom": 57}, "structure": {"cell": {"a": 5.303, "b": 7.629, "c": 8.071, "beta": 108.3}, "sites": [["La", "2i", 0, 0.2299, 0], ["La", "4o", 0.3202, 0.2273, 0.6464], ["Ru", "2m", 0.1186, 0, 0.3234], ["Ag", "1d", 0.5, 0, 0], ["Ag", "1e", 0.5, 0.5, 0], ["Ag", "2n", 0.1666, 0.5, 0.3211]], "relaxed_in": "r²SCAN", "before_relaxation": {"source": "a calculated one from the Alexandria database", "space_group": "P2/m", "cell": {"a": 5.285, "b": 7.678, "c": 8.116, "beta": 108.35}, "sites": [["La", "2i", 0, 0.2303, 0], ["La", "4o", 0.3231, 0.2256, 0.646], ["Ru", "2m", 0.1331, 0, 0.3162], ["Ag", "1d", 0.5, 0, 0], ["Ag", "1e", 0.5, 0.5, 0], ["Ag", "2n", 0.1623, 0.5, 0.3236]]}}, "notes_on_the_results": {"notes": ["DFT reaches this structure both by itself and after a learned potential has taken the relaxation's first steps. No distortion of lower symmetry was looked for, except any that an order of spins or orbitals brings, so the crystal may be unstable against one.", "No lower state came from starting with parallel or opposed spins."]}, "run_times": {"relaxation_and_ground_state": ["The learned potential PET-MAD, first guess at the structure, which DFT may not use (12 atoms): 15 s on 4 vCPUs (AMD EPYC).", "r²SCAN single point, 4 runs (12 atoms): from 18 s (120 k-points, light settings) to 33 s (36 k-points, spin-polarised) on 4 vCPUs (AMD EPYC), summing to 1.8 min.", "r²SCAN single point, 10 runs: from 13 s (12 atoms, 120 k-points, spin-polarised, light settings) to 44 s (24 atoms, 60 k-points, spin-polarised, light settings) on 16 vCPUs, summing to 3.9 min.", "r²SCAN relaxation, 2 runs (12 atoms): 10 s (48 k-points, 4 steps) and 28 s (144 k-points, 7 steps) on 16 vCPUs (AMD EPYC).", "r²SCAN single point with band energies (12 atoms, 144 k-points, bands at 220 k-points): 25 s on 16 vCPUs (AMD EPYC).", "Together these used 87 vCPU-minutes."]}}